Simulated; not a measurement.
{"formula": "NaYbIrH6", "space_group": "F-43m", "property": "refractive index and optical absorption", "method": {"name": "r²SCAN with spin–orbit coupling, by independent particles, with the shift that would give HSE06's gap without the coupling, and without excitons, local fields or phonons", "program": "dft"}, "notes": ["Optical spectrum by independent particles, in the DFT code with r²SCAN and spin–orbit coupling, on the structure that r²SCAN relaxed, without excitons, local fields or phonons. Each transition is smeared by 0.1 eV, which limits how well an onset is placed.", "The remaining notes are on the crystal's structure and ground state.", "r²SCAN binds trivalent Yb too weakly, by about 0.6 eV for each Yb atom beyond its usual error, and divalent YbCl₂ by 0.4, in our tests against measurement.", "r²SCAN puts ytterbium's filled 4f states too high, so the real gap may be much wider than r²SCAN's."], "caution": "Some of these results are doubtful; see the notes after them.", "structure": {"cell": {"a": 7.128}, "sites": [["Na", "4a", 0, 0, 0], ["Yb", "4b", 0.5, 0.5, 0.5], ["Ir", "4c", 0.25, 0.25, 0.25], ["H", "24g", 0.0152, 0.25, 0.25]], "relaxed_in": "r²SCAN", "starting_structure": "a guess, made by putting other elements into another crystal's structure, and relaxing or resizing it with learned potentials"}, "values": {"refractive_index_at_589_nm": null, "onset_of_direct_absorption_at_1_per_μm_eV": null}, "ground_state": {"method": "r²SCAN", "program": "dft", "energy_above_hull_meV_per_atom": 0, "magnetic_order": "none"}, "notes_on_the_results": {"notes": ["Since the unshifted direct gap with the coupling is so narrow, none of the figures in these notes is given as a value.", "Every transition is moved up by 1.66 eV, which without the coupling would make the least direct gap 1.73 eV, as in HSE06. The coupling narrows r²SCAN's least direct gap by 0.05 eV, to 0.01 eV, which the shift makes 1.68 eV. It narrows r²SCAN's band gap by 0.06 eV, and the same change turns the 1.72 eV in HSE06 into 1.66 eV.", "Averaged over polarisations, absorption reaches 1 per μm (10⁴ cm⁻¹) at 1.68 eV, which is 0.01 eV above the band gap of 1.66 eV, and 10 per μm at 1.68 eV. At 589 nm (2.10 eV) it is 98 per μm.", "Up to 9 eV, the mean ε₂, smoothed by 0.1 eV, has 6 peaks, of which the lowest in energy and the most prominent are 42 at 1.8 eV, 1.3 at 4.6 eV, 3.9 at 7.2 eV and 7.7 at 8.3 eV.", "With the ions held, the mean permittivity is 11.71 in the static limit, for a long-wave index of 3.42. At 589 nm the refractive index is 1.56. That photon's energy lies above the direct gap, so the index there is the real part of a complex one, and can change fast with the wavelength. The index doesn't rise from 656 nm to 486, where it is 4.60 and 0.51, so it has no Abbe number.", "Sunlight (AM1.5G) offers 23.7 mA/cm² above the band gap of 1.66 eV, of which a film 500 nm thick on a mirror, with no reflection at its front, absorbs 23.2. With only the radiative loss of a perfect absorber with that gap, the film's efficiency would be 29.1%.", "Without the coupling, by the same functional and shift, absorption would reach 1 per μm at 1.73 eV, which is 0.01 eV above its band gap of 1.72 eV; at 589 nm the absorption would be 45 per μm and the index 2.25; the film's efficiency would be 28.3%.", "The shift exceeds the unshifted direct gap with the coupling, so the strength of the absorption near the edge is uncertain. With the coupling the unshifted direct gap is under 0.15 eV. In this sum one k-point at so narrow a gap stands for its whole cell of the mesh, or is missed, so the absorption near the edge and the permittivity can be out several times over. r²SCAN misplaces the f levels of Yb, so the transitions from or to them are unreliable.", "The remaining notes are on the crystal's structure and ground state.", "Spin–orbit coupling takes the ground state's density of states at the Fermi level from 0.00 to 1.96 per eV per atom."], "on_the_method": {"known_error": "Our tests don't cover a spectrum that fails its checks."}}, "run_times": {"this_property": ["r²SCAN single point, 2 runs (9 atoms): 5 s (5×5×5 k-mesh) and 5 s (432 k-points) on 4 vCPUs (AMD EPYC).", "HSE06 single point with band energies (9 atoms, 6×6×6 k-mesh, bands at 2 k-points): 32 s on 16 vCPUs (AMD EPYC).", "r²SCAN+SOC single point with band energies (9 atoms, 7×7×7 k-mesh, with a search for the band edges over many further k-points): 9 s on 16 vCPUs (AMD EPYC).", "r²SCAN+SOC ground state and band symmetries (9 atoms, 6×6×6 k-mesh): 10 s on 16 vCPUs (AMD EPYC).", "r²SCAN+SOC single point with independent-particle optics (9 atoms, 7×7×7 k-mesh, 35×35×35 k-mesh for the optics, 66 empty bands): 9.3 min on 16 vCPUs (AMD EPYC).", "r²SCAN single point with independent-particle optics (9 atoms, 7×7×7 k-mesh, 35×35×35 k-mesh for the optics, 61 bands): 36 s on 16 vCPUs (AMD EPYC).", "r²SCAN single point with independent-particle optics (9 atoms, 9×9×9 k-mesh, 61 bands, k·p interpolation between the k-points): 24 s on 4 vCPUs (AMD EPYC).", "Together these used 2.9 vCPU-hours."]}}